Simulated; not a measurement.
{"formula": "Hg3CdTe4", "space_group": "Pmn2_1", "property": "surface energy and work function", "of": {"face": "(1 1 0)", "termination": "CdTe, with HgTe at 0.50 Å beneath it as cut"}, "method": {"name": "r²SCAN+rVV10 on a slab", "program": "dft", "known_error": "In our r²SCAN tests, work functions were 0.2 eV too low on average and up to 0.7 (37 faces of 16 crystals), and five elements' mean surface energies within 21% of measurement; compounds' are untested."}, "notes": ["The surface stress is rough: in our test on one face of a metal, it went from 0.8 to 1.9 N/m with the mesh and the thickness.", "The cut breaks 4.3 Hg–Te (2.83 Å) and 2.2 Cd–Te (2.82 Å) bonds per nm², for the two new faces together.", "The slab is bare and stoichiometric. A learned potential (PET-OMat) chose its cut and starting positions, from which r²SCAN+rVV10 relaxed it. A reconstruction may have been missed, and no other thickness was tried.", "The values leave out spin–orbit coupling."], "caution": "Some of these results are doubtful; see the notes after them.", "values": {"surface_energy_J_per_m2": 0.26, "work_function_eV": null, "tensile_surface_stress_averaged_over_directions_N_per_m": 0.2, "outer_atoms_move_out_from_slab_middle_A": {"Cd": -0.73, "Te": 0.18}}, "structure": {"cell": {"a": 9.207, "b": 7.975, "c": 7.572}, "sites": [["Hg", "2a", 0, 0.1663, 0], ["Hg", "4b", 0.25, 0.3329, 0.4989], ["Cd", "2a", 0, 0.8333, 0.5008], ["Te", "2a", 0, 0.1663, 0.626], ["Te", "2a", 0, 0.8331, 0.1271], ["Te", "4b", 0.2499, 0.6665, 0.6253]], "relaxed_in": "r²SCAN+rVV10", "starting_structure": "a calculated one from the Alexandria database", "slab": {"atoms": 32, "thickness_A": 12.1, "surface_cell": {"a": 7.57, "b": 12.18, "gamma": 90.0}}}, "ground_state": {"method": "r²SCAN+rVV10", "program": "dft", "energy_above_hull_meV_per_atom": 10, "magnetic_order": "none"}, "notes_on_the_results": {"notes": ["The crystal has next to no gap, but the slab has one of 1.05 eV, and its Fermi level is taken at the middle of that. So its levels are unreliable, and aren't given as values.", "The atoms of so soft a crystal can stay where the learned potential left them, with forces under the limit, so the outer atoms' moves are unsure.", "Another cut of this face gives 0.23 J/m².", "The remaining notes are on the crystal's structure and ground state.", "Another structure of this formula, one from the Materials Project in space group P-43m, lies 6 meV per atom below the crystal.", "The ground state's bands, in r²SCAN+rVV10, touch or overlap only slightly, and that functional can close a real gap."]}, "run_times": {"this_property": ["The learned potential PET-OMat, first guess at the structure, which DFT may not use (16 atoms): 8 s on 4 vCPUs (AMD EPYC).", "The learned potential PET-OMat, screening and relaxations of candidate slabs, 3 runs (at most 112 atoms): from 56 s (1 face) to 4.5 min (13 faces) on 16 vCPUs (AMD EPYC), summing to 6.4 min.", "r²SCAN+rVV10 relaxation in a fixed cell, 5 runs (32 atoms, cell with vacuum): from 85 s (15 k-points, 5 steps) to 2.0 min (15 k-points, 7 steps) on 16 vCPUs (AMD EPYC), summing to 8.4 min.", "r²SCAN+rVV10 single point, 8 runs: from 75 s (32 atoms, 40 k-points, cell with vacuum) to 1.7 min (32 atoms, 56 k-points, cell with vacuum) on 16 vCPUs (AMD EPYC), summing to 12 min.", "r²SCAN+rVV10 single point with band energies, 5 runs (32 atoms, cell with vacuum): from 2.0 min (40 k-points, bands at 14 k-points) to 2.4 min (48 k-points, bands at 14 k-points) on 16 vCPUs (AMD EPYC), summing to 11 min.", "Together these used 10 vCPU-hours.", "These runs were for 5 cuts of its faces together."]}}